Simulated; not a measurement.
{"material": "Fm-3m PtIn₂(111) on Pm-3m MgAg(111)", "family": "joints between two conductors", "design": {"substrate": "MgAg", "film": "PtIn2", "fit": 1}, "method": "One abrupt interface between two stoichiometric slabs in vacuum, at 0 K, with the film strained to the substrate. Indices are on the axes of each space group's standard setting. Each crystal was relaxed beforehand in r²SCAN+rVV10 in VASP. The learned potential PET-MAD ranked its faces and endings, and with D3 chose the arrangement, and but for magnetic metals and some other magnets set the film's thinning and inner displacements and each slab's far face, which DFT holds as they are. r²SCAN+rVV10 in our DFT code (PAW, 480 eV, dipole correction) relaxed up to 6 Å on each side of the interface, and the same atoms of each slab alone, for up to three pairs of endings. The values are those of the pair with the highest work of separation less the cost of its two cuts, which is the potential's less what the bare slabs gain in DFT.", "check_against_measurements": {"summary": "The works were compared with published values for 30 pairs. The 6 pairs of solid elements, whose values rest on estimated surface energies, were 0.27 J/m² off (root mean square), but the 24 of a metal on a carbide, nitride or boride, mostly measured as liquid drops and then raised by 28% (the median by which the solid metals' calculated surface energies exceed their liquids' measured surface tensions), were 1.3 J/m² too high on average, and their differences hardly beat predicting none (1.15 against 1.26 J/m²). The work functions of 41 faces, nearly all of elements, were 0.31 eV off, and 0.11 eV too low on average. Works between other compounds, and the distance, are unchecked. About a fifth of the library was added after this comparison: most of its magnets, ordered alloys and semimetals, every crystal of over 24 atoms, and those with Pr, Nd or a noble gas.", "properties": {"work of separation": {"bar": "missed, with an error in a change of 1.18 J/m², against a bar of 0.45 and 1.44 for predicting no change", "least_change_taken_as_resolved": "1.45 J/m²"}, "contact potential": {"bar": "missed, with an error in a change of 0.41 eV, against a bar of 0.30 and 0.82 for predicting no change", "least_change_taken_as_resolved": "0.45 eV"}}}, "warnings": ["Nothing tests how far the two crystals would react in time, or whether this interface could be grown. Other faces, endings or oxygen contents can give very different values."], "substrate": {"formula": "MgAg", "space_group": "Pm-3m", "lattice_lengths_A": [3.286, 3.286, 3.286], "face": "(111)", "cells_in_the_ending": 1, "outer_planes_before_relaxing": "Ag, Mg at 0.9 Å, Ag at 1.9 Å, Mg at 2.8 Å", "on_the_relaxed_bare_face": "each element's outermost atom lies at a depth of 0.0 Å for Ag and 0.7 Å for Mg", "bare_work_function_eV": 3.91}, "film": {"formula": "PtIn2", "space_group": "Fm-3m", "lattice_lengths_A": [6.387, 6.387, 6.387], "face": "(111)", "cells_in_the_ending": 1, "outer_planes_before_relaxing": "In, Pt at 0.9 Å, In at 1.8 Å", "on_the_relaxed_bare_face": "each element's outermost atom lies at a depth of 0.0 Å for In and 0.7 Å for Pt", "note": "The lattice lengths are the unstrained crystal's, and the bare levels the strained film's.", "bare_work_function_eV": 4.15}, "fit": "1 cell of PtIn₂(111) on 1 of MgAg(111), with [1-10] along [10-1], in 18.7 Å² and 26 atoms; the film is strained by +2.9% and +2.9% in the plane and −3.0% along its normal", "values": {"work_of_separation_J_per_m2": 2.29, "shortest_distance_across_A": 2.77, "contact_potential_eV": 0.24}, "standard_errors": {}, "definitions": {"work_of_separation_J_per_m2": "The energy to part the interface into two relaxed slabs, with the film still strained.", "shortest_distance_across_A": "The shortest distance between an atom of the substrate and one of the film.", "contact_potential_eV": "The film's work function less the substrate's, on the bare faces that join."}, "search": ["the learned potential PET-MAD, with D3's dispersion, relaxed 32 placings of 2 pairs of endings, and has a work of separation of 2.34 J/m² for this one", "MgAg ends, before relaxing and in one cell of its face, in Ag, Mg at 0.9 Å, Ag at 1.9 Å, Mg at 2.8 Å", "PtIn₂ ends, before relaxing and in one cell of its face, in In, Pt at 0.9 Å, In at 1.8 Å"], "other_endings": ["in the same DFT with MgAg ending in Mg, Ag at 0.9 Å, Mg at 1.9 Å, Ag at 2.8 Å, which ranks 0.24 J/m² behind: contact potential +0.72 eV and work of separation 2.05 J/m², with a bare work function of 3.43 eV for MgAg and Pt–Ag nearest across (its joined cell's furthest atom, of Pt, moved 0.17 Å)"], "bonding": "shortest distance across 2.77 Å (Pt–Mg, the film's atom first); contacts within 1.17 times their covalent radii and 0.7 Å of both atoms' shortest: Pt–Mg 5.3 per nm² at 2.77 Å, In–Ag 26.7 per nm² at 2.92–2.95 Å", "structure": {"cell_A": [[4.647, 0.0, 0.0], [-2.323, 4.024, 0.0], [0.0, 0.0, 40.32]], "symbols": "Mg Ag Mg Ag Mg Ag Mg Ag Mg Ag Mg Ag Mg Ag In Pt In In Pt In In Pt In In Pt In", "substrate_atoms": 14, "positions_from_the_learned_potential_A": [[0.0, 2.69, 7.38], [2.33, 1.34, 8.35], [0.0, 0.0, 9.17], [-0.0, 2.68, 10.17], [2.32, 1.34, 11.12], [4.64, 0.0, 12.04], [0.0, 2.68, 12.98], [2.32, 1.34, 13.93], [-2.32, 4.02, 14.86], [0.0, 2.69, 15.82], [2.33, 1.35, 16.72], [0.0, 0.0, 17.69], [0.01, 2.68, 18.68], [2.33, 1.34, 19.5], [2.34, 1.34, 32.94], [0.02, 2.68, 32.21], [-2.3, 4.02, 31.41], [0.01, 2.68, 29.49], [-2.31, 4.02, 28.67], [2.33, 1.34, 27.83], [-2.31, 4.02, 25.93], [2.34, 1.33, 25.12], [0.01, 2.68, 24.24], [2.33, 1.33, 22.43], [0.0, 2.68, 21.45], [-2.32, 4.02, 20.67]], "relaxed_positions_A": [[0.0, 2.69, 7.38], [2.33, 1.34, 8.35], [0.0, 0.0, 9.17], [-0.0, 2.68, 10.17], [2.32, 1.34, 11.12], [4.64, 0.0, 12.04], [0.0, 2.68, 12.98], [2.32, 1.34, 13.93], [-2.33, 4.03, 14.88], [0.0, 2.68, 15.82], [2.32, 1.34, 16.73], [-0.01, 0.01, 17.72], [-0.0, 2.68, 18.7], [2.32, 1.34, 19.52], [2.35, 1.33, 32.95], [0.03, 2.67, 32.22], [-2.3, 4.01, 31.42], [0.02, 2.67, 29.5], [-2.3, 4.01, 28.68], [2.34, 1.33, 27.85], [-2.3, 4.01, 25.94], [2.33, 1.34, 25.13], [0.0, 2.68, 24.26], [2.32, 1.34, 22.45], [-0.0, 2.68, 21.47], [-2.33, 4.03, 20.68]], "largest_force_eV_per_A": 0.023}, "run_times": ["structure search with the learned potential PET-MAD and D3 (26 atoms): 87 s on 16 vCPUs (AMD EPYC).", "r²SCAN+rVV10 relaxation of a slab in our DFT code, 5 runs (12 to 26 atoms): 17 to 74 s each on 16 vCPUs (AMD EPYC).", "r²SCAN+rVV10 single point of a slab in our DFT code, 5 runs (12 to 26 atoms): 16 to 36 s each on 16 vCPUs (AMD EPYC, Intel Xeon)."]}